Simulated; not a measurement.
{"formula": "Li4Co3O7", "space_group": "P-1", "property": "electric field gradients and quadrupole couplings", "method": {"name": "r²SCAN+U (U = 2.3 eV on Co)", "program": "dft", "known_error": "In our tests on 74 crystals, none a known magnet or with a U, 83 quadrupole couplings lay typically 10% from the measured ones, but small ones can be far off, and in four salts with nearly degenerate d orbitals Fe's Mössbauer splittings were mostly 1.6 to 3 times too large."}, "notes": ["The gradients are for atoms at rest. Vzz is the tensor's principal value of largest size. A coupling is the size of eQVzz/h, for the isotope's tabulated quadrupole moment Q (Stone, IAEA, INDC(NDS)-0833, 2021). A site's number counts its element's sites in the structure's order.", "The gradients are those of the magnetic state, whose order, uneven filling of the orbitals or slight distortion can give a site a gradient or an asymmetry that the structure's symmetry forbids. Where it makes a site's atoms differ, the largest is given. An NQR line leaves out the hyperfine field of that order, which would split it.", "The remaining notes are on the crystal's structure and ground state.", "In our tests on oxides, the gap in r²SCAN with a U missed measured ones by 0.5 eV on average, and was about as often too wide as too narrow.", "r²SCAN+U can choose the wrong magnetic order, or give one to a crystal that really has none."], "caution": "Some of these results are doubtful; see the notes after them.", "structure": {"cell": {"a": 4.856, "b": 5.67, "c": 8.485, "alpha": 90.92, "beta": 95.73, "gamma": 106.51}, "sites": [["Li", "1a", 0, 0, 0], ["Li", "1c", 0, 0.5, 0], ["Li", "2i", 0.1422, 0.2915, 0.2848], ["Li", "2i", 0.2829, 0.5713, 0.5742], ["Li", "2i", 0.416, 0.8495, 0.8591], ["Co", "2i", 0.1426, 0.7853, 0.2848], ["Co", "2i", 0.2862, 0.0712, 0.5715], ["Co", "2i", 0.4345, 0.3594, 0.859], ["O", "2i", 0.0059, 0.7731, 0.4916], ["O", "2i", 0.1479, 0.51, 0.7863], ["O", "2i", 0.1519, 0.0604, 0.7794], ["O", "2i", 0.3013, 0.8119, 0.0885], ["O", "2i", 0.3162, 0.3426, 0.067], ["O", "2i", 0.4211, 0.0859, 0.3683], ["O", "2i", 0.4326, 0.6281, 0.3472]], "relaxed_in": "r²SCAN+U (U = 2.3 eV on Co)", "starting_structure": "a calculated one from the Alexandria database"}, "values": {"sites": {"Li1": {"Vzz_1e21_V_per_m2": 0.033, "asymmetry": 0.62, "isotope": "7Li", "quadrupole_coupling_size_MHz": 0.032, "highest_NQR_line_MHz": 0.017}, "Li2": {"Vzz_1e21_V_per_m2": -0.076, "asymmetry": 0.4, "isotope": "7Li", "quadrupole_coupling_size_MHz": 0.073, "highest_NQR_line_MHz": 0.038}, "Li3": {"Vzz_1e21_V_per_m2": 0.034, "asymmetry": 0.54, "isotope": "7Li", "quadrupole_coupling_size_MHz": 0.032, "highest_NQR_line_MHz": 0.017}, "Li4": {"Vzz_1e21_V_per_m2": -0.073, "asymmetry": 0.43, "isotope": "7Li", "quadrupole_coupling_size_MHz": 0.071, "highest_NQR_line_MHz": 0.036}, "Li5": {"Vzz_1e21_V_per_m2": 0.071, "asymmetry": 0.94, "isotope": "7Li", "quadrupole_coupling_size_MHz": 0.069, "highest_NQR_line_MHz": 0.039}, "Co1": {"Vzz_1e21_V_per_m2": 2.16, "asymmetry": 0.39, "Vzz_axis": "towards a neighbouring O", "isotope": "59Co", "quadrupole_coupling_size_MHz": 22.0, "highest_NQR_line_MHz": 4.63}, "Co2": {"Vzz_1e21_V_per_m2": -0.64, "asymmetry": 0.51, "Vzz_axis": "towards a neighbouring O", "isotope": "59Co", "quadrupole_coupling_size_MHz": 6.54, "highest_NQR_line_MHz": 1.36}, "Co3": {"Vzz_1e21_V_per_m2": -15.5, "asymmetry": 0.35, "Vzz_axis": "towards a neighbouring O", "isotope": "59Co", "quadrupole_coupling_size_MHz": 157, "highest_NQR_line_MHz": 33.3}, "O1": {"Vzz_1e21_V_per_m2": -2.53, "asymmetry": 0.33, "isotope": "17O", "quadrupole_coupling_size_MHz": 1.56, "highest_NQR_line_MHz": 0.46}, "O2": {"Vzz_1e21_V_per_m2": -11.1, "asymmetry": 0.45, "isotope": "17O", "quadrupole_coupling_size_MHz": 6.85, "highest_NQR_line_MHz": 1.98}, "O3": {"Vzz_1e21_V_per_m2": 3.14, "asymmetry": 0.91, "isotope": "17O", "quadrupole_coupling_size_MHz": 1.95, "highest_NQR_line_MHz": 0.523}, "O4": {"Vzz_1e21_V_per_m2": -7.68, "asymmetry": 0.92, "isotope": "17O", "quadrupole_coupling_size_MHz": 4.76, "highest_NQR_line_MHz": 1.27}, "O5": {"Vzz_1e21_V_per_m2": -9.7, "asymmetry": 0.47, "isotope": "17O", "quadrupole_coupling_size_MHz": 6.01, "highest_NQR_line_MHz": 1.73}, "O6": {"Vzz_1e21_V_per_m2": -2.74, "asymmetry": 0.37, "isotope": "17O", "quadrupole_coupling_size_MHz": 1.69, "highest_NQR_line_MHz": 0.496}, "O7": {"Vzz_1e21_V_per_m2": -3.12, "asymmetry": 0.85, "isotope": "17O", "quadrupole_coupling_size_MHz": 1.93, "highest_NQR_line_MHz": 0.523}}}, "ground_state": {"method": "r²SCAN+U", "program": "dft", "energy_above_hull_meV_per_atom": 7, "magnetic_order": "antiferromagnetic"}, "notes_on_the_results": {"notes": ["By Löwdin's projections, Co1's d orbitals hold 7.29 electrons, and dxy + dx²−y² − (dxz + dyz)/2 − dz² is +0.04, with z along the axis of Vzz; Co2's d orbitals hold 7.29 electrons, and dxy + dx²−y² − (dxz + dyz)/2 − dz² is 0.00, with z along the axis of Vzz; Co3's d orbitals hold 7.10 electrons, and dxy + dx²−y² − (dxz + dyz)/2 − dz² is −0.57, with z along the axis of Vzz. These counts move charge from anions to cations, so they compare only between sites with like neighbours, and to about 0.03 electron. A positive imbalance makes Vzz more positive, but uneven p orbitals, which aren't counted, often outweigh it.", "Where the asymmetry is near 1, Vzz's sign and axis say little.", "The remaining notes are on the crystal's structure and ground state.", "The electrons with a U may settle in several states, and this is the lowest that a search found in this cell."]}, "run_times": {"this_property": ["r²SCAN+U single point with electric field gradients (56 atoms, 96 k-points, spin-polarised): 7.3 min on 16 vCPUs (Intel Xeon).", "r²SCAN+U single point (56 atoms, 96 k-points, spin-polarised): 7.5 min on 16 vCPUs (Intel Xeon).", "Together these used 3.9 vCPU-hours."]}}